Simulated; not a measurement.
{"formula": "AgPd2Te4", "space_group": "P2/m", "property": "relaxed structure and formation energy", "method": {"name": "r²SCAN+rVV10", "program": "dft"}, "notes": ["A learned potential took the relaxation's first steps, and DFT finished it. No distortion of lower symmetry was looked for, except any that an order of spins or orbitals brings, so the crystal may be unstable against one.", "The values with spin–orbit coupling rest on a further run, with no atom moved. All the others leave it out.", "The hull is built from a list of measured and predicted phases of these elements, in the same method. Most of those were relaxed by a learned potential and then loosely by DFT, which in a few left the potential's cell as it was.", "In our tests the cohesive energies of 22 transition metals missed by 0.4 eV per atom on average, and a compound carries its elements' errors in proportion.", "The states at the Fermi level are averaged over about 0.1 eV.", "A label such as Pd1 counts that element's sites, in the structure's order.", "The formation energy is relative to fcc Ag, fcc Pd (ferromagnetic in r²SCAN+rVV10, unlike the real metal; the moments lower that metal by about 10 meV per Pd atom) and trigonal Te.", "Our list of phases has no other structure of this formula, so none was compared."], "structure": {"cell": {"a": 5.594, "b": 4.087, "c": 7.52, "beta": 90.1}, "sites": [["Ag", "1a", 0, 0, 0], ["Pd", "1d", 0.5, 0, 0], ["Pd", "1h", 0.5, 0.5, 0.5], ["Te", "2m", 0.2109, 0, 0.3817], ["Te", "2n", 0.3015, 0.5, 0.8264]], "relaxed_in": "r²SCAN+rVV10", "before_relaxation": {"source": "a calculated one from the Alexandria database", "space_group": "P2/m", "cell": {"a": 5.639, "b": 4.157, "c": 7.54, "beta": 90.61}, "sites": [["Ag", "1a", 0, 0, 0], ["Pd", "1d", 0.5, 0, 0], ["Pd", "1h", 0.5, 0.5, 0.5], ["Te", "2m", 0.215, 0, 0.3791], ["Te", "2n", 0.301, 0.5, 0.8257]]}}, "values": {"formation_energy_eV_per_atom": -0.245, "energy_above_hull_meV_per_atom": 54, "cohesive_energy_eV_per_atom": 3.4, "band_gap_eV": 0.0, "states_at_fermi_level_per_eV_per_atom": 0.4, "unenhanced_sommerfeld_coefficient_mJ_per_K2_per_mol_of_atoms": 0.93, "density_g_per_cm3": 8.03, "volume_Å3_per_atom": 24.57, "magnetic_order": "none", "formation_energy_with_spin_orbit_eV_per_atom": -0.238, "band_gap_with_spin_orbit_eV": 0.0, "states_at_fermi_level_with_spin_orbit_per_eV_per_atom": 0.42, "dimensions_of_bonding": 3, "is_polar": false, "nearest_neighbours_Å": {"Pd–Te": 2.67, "Ag–Pd": 2.8}, "neighbours": {"Ag": "2 Pd at 2.80 Å and 6 Te (4 at 2.96 and 2 at 3.10 Å) [AgTe₆ octahedron, angles 79 to 101°]", "Pd1": "6 Te (4 at 2.67 and 2 at 3.30 Å) and 2 Ag at 2.80 Å", "Pd2": "6 Te (2 at 2.70 and 4 at 2.75 Å) [PdTe₆ octahedron, angles 84 to 96°]", "Te1": "3 Pd (2 at 2.75 and 1 at 3.30 Å), 1 Te at 2.96 Å and 1 Ag at 3.10 Å", "Te2": "3 Pd (2 at 2.67 and 1 at 2.70 Å) and 2 Ag at 2.96 Å"}, "lowest_mixture_of_other_formulas": [{"formula": "PdTe2", "space_group": "P-3m1", "share_of_atoms": 0.857, "formation_energy_eV_per_atom": -0.349, "structure_is_from": "the Materials Project"}, {"formula": "Ag", "share_of_atoms": 0.143}], "energy_above_that_mixture_meV_per_atom": 54}, "notes_on_the_results": {"notes": ["Through its 6 Te, Ag shares faces with 2 Pd, edges with 2 Ag, and corners with 12 Pd. Through its 6 Te, Pd1 shares faces with 2 Ag, edges with 6 Pd, and corners with 4 Ag. Through its 6 Te, Pd2 shares edges with 6 Pd, and corners with 8 Ag.", "No lower state came from starting with parallel or opposed spins."], "on_the_method": {"known_error": "On compounds with a large volume per atom in our tests, it missed measured formation enthalpies by 0.06 eV per atom and volumes by 1.7% on average. Its competing phases and elements may have used any of our builds. Put on one zero, their energies agreed within 0.13 meV per atom in nine of ten, but about one magnetic run in fifty ended in another state."}}, "run_times": {"relaxation_and_ground_state": ["The learned potential PET-MAD, first guess at the structure, which DFT may not use (7 atoms): 14 s on 4 vCPUs (Intel Xeon).", "r²SCAN+rVV10 single point, 6 runs (7 atoms): from 9 s (48 k-points, spin-polarised) to 16 s (200 k-points, light settings) on 4 vCPUs (AMD EPYC), summing to 76 s.", "r²SCAN+rVV10 single point, 9 runs: from 8 s (7 atoms, 196 k-points, spin-polarised, light settings) to 18 s (14 atoms, 98 k-points, spin-polarised, light settings) on 16 vCPUs (AMD EPYC), summing to 1.9 min.", "r²SCAN+rVV10 relaxation (7 atoms, 224 k-points, 6 steps): 16 s on 16 vCPUs (AMD EPYC).", "r²SCAN+rVV10 single point with band energies (7 atoms, 280 k-points, bands at 344 k-points): 17 s on 16 vCPUs (AMD EPYC).", "r²SCAN+rVV10 single point with density of states (7 atoms, 108 k-points, 864-point k-mesh for the density of states): 9 s on 16 vCPUs (AMD EPYC).", "r²SCAN+rVV10+SOC single point with density of states (7 atoms, 108 k-points, 864-point k-mesh for the density of states): 35 s on 16 vCPUs (AMD EPYC).", "Together these used 57 vCPU-minutes."]}}